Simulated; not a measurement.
{"formula": "La2S3", "space_group": "Pnma", "property": "sound speeds, the Debye temperature, and rough estimates of the thermal conductivity", "method": {"name": "Christoffel's equation for sound, starting from the crystal as relaxed in r²SCAN", "program": "VASP 6.6.1", "run_in": "r²SCAN", "by_quantity": ["Debye temperature, longitudinal speed of sound, transverse speed of sound: r²SCAN, from the elastic constants"], "in_general": "The elastic constants, from strained cells in the ground state's own method, give the speeds and the Debye temperature. Cahill's model gives the conductivity of a glass, and Slack's formula a rough one for the crystal, with no scattering calculated and the anharmonicity guessed from Poisson's ratio. In our test on 51 measured crystals, with r²SCAN's elastic constants, Slack's was typically off by a factor of 2.6, either way. The ground state's own program gives the stresses. Our own scripts fit the elastic constants to them, and apply the published formulas."}, "values": {"longitudinal_sound_speed_of_a_polycrystal_in_km/s": 4.94, "shear_sound_speed_of_a_polycrystal_in_km/s": 2.66, "Debye_mean_of_the_sound_speeds_in_km/s": 2.96, "highest_sound_speed_in_any_direction_in_km/s": 5.32, "lowest_sound_speed_in_any_direction_in_km/s": 2.32, "acoustic_impedance_of_a_polycrystal_in_MRayl": 24.3, "Debye_temperature_from_the_elastic_constants_in_K": 300, "least_lattice_thermal_conductivity_at_300_K_by_Cahill's_model_in_W/(m_K)": 0.62, "lattice_thermal_conductivity_at_300_K_by_Slack's_formula_in_W/(m_K)": 2.7}, "structure": {"cell": {"a": 7.624, "b": 4.163, "c": 15.908}, "sites": [["La", "4c", 0.1459, 0.25, 0.2047], ["La", "4c", 0.2642, 0.25, 0.9558], ["S", "4c", 0.0117, 0.25, 0.3906], ["S", "4c", 0.1465, 0.25, 0.7803], ["S", "4c", 0.3713, 0.25, 0.5671]], "relaxed_in": "r²SCAN", "starting_structure": "a measured one from the Crystallography Open Database"}, "notes_on_the_results": {"notes": ["Sound, from the elastic constants by VASP's r²SCAN: in a polycrystal 4.94 km/s lengthwise and 2.66 in shear, from a bulk modulus of 73.8 GPa, a shear modulus of 34.7 GPa and a density of 4.92 g/cm³. Its acoustic impedance is 24.3 MRayl.", "The three waves' speeds in km/s are 4.54, 2.84 and 2.72 along a; 5.32, 2.84 and 2.66 along b; 4.78, 2.72 and 2.66 along c. Over all directions they range from 2.32 to 5.32.", "Debye temperature: 300 K, from a mean speed of 2.96 km/s, which is over the single crystal's directions and weights the slowest waves most.", "Cahill's model gives 0.62 W/(m K) at 300 K for the conductivity that its lattice would have as a glass, which is roughly the least that it could have.", "Slack's formula gives 2.7 W/(m K) at 300 K, for 20 atoms in the primitive cell and a Grüneisen parameter of 1.75, which is only guessed from Poisson's ratio, 0.30. No scattering of phonons was calculated."]}, "run_times": {"this_calculation": ["The learned potential PET-OMat, finite-difference Hessian to precondition DFT's relaxation, 7 runs (20 atoms): 10 to 12 s each on 4 vCPUs (AMD EPYC), summing to 82 s.", "VASP, r²SCAN relaxation in a fixed cell for the elastic constants, 7 runs (20 atoms, 48 k-points): from 11 min (2 steps) to 25 min (4 steps) on 16 vCPUs, summing to 2.2 h.", "Together these used 36 vCPU-hours."]}}